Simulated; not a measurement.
{"formula": "TlYSeS", "space_group": "P-6m2", "property": "refractive index and optical absorption", "method": {"name": "r²SCAN+rVV10 by independent particles, moved to HSE06's gap, without excitons, local fields, phonons or spin–orbit coupling", "program": "dft", "known_error": "In our tests on 54 crystals with direct gaps over 1.2 eV, it missed the refractive index measured below the gap by 3% on average, while Abbe numbers were about a quarter too high, and absorption near the edge was often only half the measured."}, "notes": ["If p, d or f levels of Tl form a band edge, spin–orbit coupling mixes them, which can brighten a weak or forbidden transition, though not one that parity forbids, and can shrink the spread between polarisations.", "The onsets share the error of HSE06's gap. In our tests on 56 compounds of Tl, Pb or Bi, HSE06 without spin–orbit coupling missed the measured gap by 0.5 eV on average, and was usually too wide.", "The remaining notes are on the crystal's structure and ground state.", "The gap in r²SCAN+rVV10 is typically 20 to 30% too narrow, by our tests.", "With spin–orbit coupling a gap in r²SCAN+rVV10 is usually too narrow, so it needn't be nearer the real one than the gap without."], "caution": "Some of these results are doubtful; see the notes after them.", "structure": {"cell": {"a": 4.055, "c": 15.214}, "sites": [["Tl", "1a", 0, 0, 0], ["Tl", "1d", "1/3", "2/3", 0.5], ["Y", "2i", "2/3", "1/3", 0.2421], ["Se", "2g", 0, 0, 0.3495], ["S", "2h", "1/3", "2/3", 0.1463]], "relaxed_in": "r²SCAN+rVV10", "starting_structure": "a calculated one from the Open Quantum Materials Database"}, "values": {"refractive_index_at_long_wavelengths": 2.64, "electronic_permittivity": 6.99, "refractive_index_at_589_nm": 2.85, "refractive_index_at_589_nm_by_polarisation": {"across c": 2.81, "along c": 2.93}, "birefringence_at_long_wavelengths": 0.099, "birefringence_at_589_nm": 0.121, "abbe_number": null, "onset_of_direct_absorption_at_1_per_μm_eV": 3.22, "onset_above_band_gap_eV": 1.38, "onset_of_direct_absorption_at_10_per_μm_eV": 3.56, "direct_absorption_at_589_nm_per_μm": 0, "efficiency_of_an_ideal_solar_cell_0.5_μm_thick_by_direct_absorption_percent": 1.5}, "ground_state": {"method": "r²SCAN+rVV10", "program": "dft", "energy_above_hull_meV_per_atom": 6, "magnetic_order": "none"}, "notes_on_the_results": {"notes": ["Every transition is moved up by 0.40 eV, which makes the least direct gap 3.07 eV, as in HSE06. The band gap in HSE06 is 1.84 eV, and without phonons nothing is absorbed between the two.", "The transition across r²SCAN+rVV10's least direct gap, at M, is weak: its Kane energy 2|p|²/m is 0.03 eV, as a mean over polarisations (0.04 across c and 0.00 along c). The first transition at that point whose mean Kane energy is 1 eV or more lies 0.52 eV higher.", "Some polarisation reaches 1 per μm at 3.20 eV, and at 3.28 eV all of them do, a spread of 0.08 eV. By axis, it is first reached at 3.20 eV across c and 3.28 eV along c.", "Up to 10 eV, the mean ε₂, smoothed by 0.1 eV, has peaks of 15 at 4.2 eV and 12 at 5.5 eV.", "The mean index rises by 0.1849 from 656 to 486 nm, for an Abbe number of 10.0, which doesn't count, since with phonons the crystal would absorb some of that light across its indirect gap.", "Sunlight (AM1.5G) offers 18.6 mA/cm² above the band gap of 1.84 eV, of which a film 500 nm thick on a mirror, with no reflection at its front, absorbs 1.1 by direct transitions. With only the radiative loss of a perfect absorber with that gap, a film's efficiency would be 1.5%. With so indirect a gap a real film also absorbs with a phonon's help, as silicon does, and could be far more efficient.", "Spin–orbit coupling, which is left out, narrows the least direct gap by 0.13 eV, and may move the onsets by as much."]}, "run_times": {"this_property": ["HSE06 single point (8 atoms, 72 k-points): 19 s on 16 vCPUs (Intel Xeon).", "r²SCAN+rVV10 single point with independent-particle optics (8 atoms, 98 k-points, 96 bands, k·p interpolation between the k-points): 91 s on 4 vCPUs (Intel Xeon).", "r²SCAN+rVV10 single point with independent-particle optics (8 atoms, 98 k-points, 1 k-point for the optics, 28 empty bands): 52 s on 4 vCPUs (Intel Xeon).", "Together these used 15 vCPU-minutes."]}}